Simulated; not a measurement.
{"formula": "Ca2Ir3Ge", "space_group": "R-3m", "property": "relaxed structure and formation energy", "method": {"name": "r²SCAN", "program": "our DFT code", "known_error": "On alloys and other crystals with few anions or none in our tests, it missed measured formation enthalpies by 0.05 eV per atom and volumes by 1.5% on average. Its competing phases and elements may have used any of our builds. Put on one zero, their energies agreed within 0.13 meV per atom in nine of ten, but about one magnetic run in fifty ended in another state."}, "notes": ["A learned potential took the relaxation's first steps, and DFT finished it. No distortion of lower symmetry was looked for, except any that an order of spins or orbitals brings, so the crystal may be unstable against one.", "The values with spin–orbit coupling rest on a further run, with no atom moved. All the others leave it out. In our tests on six compounds, our DFT code and VASP differed by 0.01 eV per atom on average in the coupling's effect on the formation energy.", "The hull is built from a list of measured and predicted phases of these elements, in the same method. Most of those were relaxed by a learned potential and then loosely by DFT, which in a few left the potential's cell as it was.", "In our tests the cohesive energies of 22 transition metals missed by 0.4 eV per atom on average, and a compound carries its elements' errors in proportion.", "The states at the Fermi level are averaged over about 0.1 eV.", "The formation energy is relative to fcc Ca, fcc Ir and diamond Ge.", "Our list of phases has no other structure of this formula, so none was compared."], "caution": "Some of these results are doubtful; see the notes after them.", "structure": {"cell": {"a": 5.496, "c": 12.188}, "sites": [["Ca", "6c", 0, 0, 0.3752], ["Ir", "9d", 0.5, 0, 0.5], ["Ge", "3a", 0, 0, 0]], "relaxed_in": "r²SCAN", "before_relaxation": {"source": "a calculated one from the Alexandria database", "space_group": "R-3m", "cell": {"a": 5.537, "c": 12.322}, "sites": [["Ca", "6c", 0, 0, 0.3752], ["Ir", "9d", 0.5, 0, 0.5], ["Ge", "3a", 0, 0, 0]]}}, "values": {"formation_energy_eV_per_atom": -0.6, "energy_above_hull_meV_per_atom": 53, "cohesive_energy_eV_per_atom": 5.5, "band_gap_eV": 0.0, "states_at_fermi_level_per_eV_per_atom": 0.59, "unenhanced_sommerfeld_coefficient_mJ_per_K2_per_mol_of_atoms": 1.39, "density_g_per_cm3": 11.4, "volume_Å3_per_atom": 17.71, "magnetic_order": "none", "formation_energy_with_spin_orbit_eV_per_atom": -0.589, "band_gap_with_spin_orbit_eV": 0.0, "states_at_fermi_level_with_spin_orbit_per_eV_per_atom": 0.86, "dimensions_of_bonding": 3, "is_polar": false, "nearest_neighbours_Å": {"Ir–Ge": 2.58, "Ca–Ir": 3.0}, "neighbours": {"Ca": "9 Ir (3 at 3.00 and 6 at 3.14 Å), 4 Ca (1 at 3.04 and 3 at 3.33 Å) and 3 Ge at 3.21 Å", "Ir": "2 Ge at 2.58 Å, 4 Ir at 2.75 Å and 6 Ca (2 at 3.00 and 4 at 3.14 Å)", "Ge": "6 Ir at 2.58 Å and 6 Ca at 3.21 Å [icosahedron]"}, "lowest_mixture_of_other_formulas": [{"formula": "Ca2Ir2Ge", "space_group": "C2/c", "share_of_atoms": 0.417, "formation_energy_eV_per_atom": -0.71, "structure_is_by_analogy": true}, {"formula": "CaIr2", "space_group": "P6_3/mmc", "share_of_atoms": 0.375, "formation_energy_eV_per_atom": -0.545, "structure_is_by_analogy": true}, {"formula": "CaIr2Ge2", "space_group": "I4/mmm", "share_of_atoms": 0.208, "formation_energy_eV_per_atom": -0.736, "structure_is_from": "the Materials Project"}], "energy_above_that_mixture_meV_per_atom": 53}, "notes_on_the_results": {"notes": ["No lower state came from starting with parallel or opposed spins.", "Spin–orbit coupling's change in the states at the Fermi level is so large that it may come from a sharp peak in the density of states, and is then unreliable."]}, "run_times": {"relaxation_and_ground_state": ["The learned potential PET-MAD, first guess at the structure, which DFT may not use (6 atoms): 14 s on 4 vCPUs (AMD EPYC).", "Our DFT code, r²SCAN single point, 10 runs: from 5 s (6 atoms, 432 k-points, light settings) to 16 s (12 atoms, 200 k-points, spin-polarised, light settings) on 4 vCPUs (AMD EPYC), summing to 90 s.", "Our DFT code, r²SCAN single point, 3 runs (12 atoms, spin-polarised, light settings): from 11 s (200 k-points) to 15 s (216 k-points) on 16 vCPUs (AMD EPYC), summing to 39 s.", "Our DFT code, r²SCAN relaxation (6 atoms, 7×7×7 k-mesh, 5 steps): 12 s on 4 vCPUs (AMD EPYC).", "Our DFT code, r²SCAN relaxation (6 atoms, 1,024 k-points, 4 steps): 8 s on 16 vCPUs (AMD EPYC).", "Our DFT code, r²SCAN single point with band energies (6 atoms, 484 k-points, bands at 247 k-points): 21 s on 4 vCPUs (AMD EPYC).", "Our DFT code, r²SCAN single point with density of states (6 atoms, 243 k-points, 1,944-point k-mesh for the density of states): 11 s on 4 vCPUs (AMD EPYC).", "Our DFT code, r²SCAN+SOC single point with density of states (6 atoms, 243 k-points, 1,944-point k-mesh for the density of states): 17 s on 16 vCPUs (AMD EPYC).", "Together these used 27 vCPU-minutes."]}}